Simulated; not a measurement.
{"formula": "Ba2Sb2S5", "space_group": "Ima2", "property": "effective masses", "method": {"name": "r²SCAN+rVV10 without spin–orbit coupling or phonons, as the bare bands' conductivity masses, averaged over each edge's carriers at 300 K", "program": "The DFT code and BoltzTraP2 26.3.1", "known_error": "In our tests against HSE06 with spin–orbit coupling, r²SCAN's mean masses were 8% off for the electrons of 12 semiconductors and 13% off for the holes of nine, which were mostly too light."}, "notes": ["A carrier's mass is the harmonic mean over directions.", "The distance to the next band is the least at one k-point, among the states within 0.1 eV of the edge.", "Spin–orbit coupling on its heavy atoms can change the masses markedly.", "Coordinates of k are in the reciprocal axes of the conventional cell.", "The remaining notes are on the crystal's structure and ground state.", "Without spin–orbit coupling, a narrow gap in r²SCAN+rVV10 of a compound of Sb, Te, Hg or Tl can be too wide as well as too narrow.", "With spin–orbit coupling a gap in r²SCAN+rVV10 is usually too narrow, so it needn't be nearer the real one than the gap without."], "values": {"electron_mass_mₑ": 0.43, "electron_masses_by_direction_mₑ": {"along c": 0.29, "along b": 0.44, "along a": 0.77}, "electron_density_of_states_mass_mₑ": 0.66, "effective_density_of_conduction_states_at_300_K_per_cm3": 1.3e+19, "conduction_bottom_at": "zone-boundary point k = (1, 0, 0)", "distance_to_the_next_conduction_band_eV": 0.01, "hole_mass_mₑ": 0.21, "hole_masses_by_direction_mₑ": {"along b": 0.2, "along c": 0.21, "along a": 0.23}, "hole_density_of_states_mass_mₑ": 0.2, "effective_density_of_valence_states_at_300_K_per_cm3": 2.2e+18, "valence_top_at": "Γ", "distance_to_the_next_valence_band_eV": 0.77}, "structure": {"cell": {"a": 18.1, "b": 7.8, "c": 7.593}, "sites": [["Ba", "8c", 0.1098, 0.0139, 0], ["Sb", "4a", 0, 0, 0.4924], ["Sb", "4b", 0.25, 0.5124, 0.0779], ["S", "4b", 0.25, 0.7024, 0.4647], ["S", "8c", 0.0198, 0.7242, 0.2134], ["S", "8c", 0.1468, 0.1036, 0.4045]], "relaxed_in": "r²SCAN+rVV10", "starting_structure": "a calculated one from the Alexandria database"}, "ground_state": {"method": "r²SCAN+rVV10", "program": "dft", "energy_above_hull_meV_per_atom": 104, "magnetic_order": "none"}, "run_times": {"this_property": ["r²SCAN+rVV10 single point with band energies, 6 runs (18 atoms, 3×3×3 k-mesh): from 13 s (bands at 26 k-points) to 59 s (bands at 320 k-points) on 16 vCPUs (AMD EPYC), summing to 3.7 min.", "BoltzTraP2, band interpolation and Boltzmann transport (18 atoms, 5 bands, 668 irreducible k-points): 20 s on 4 vCPUs (Intel Xeon).", "Together these used 61 vCPU-minutes."]}}